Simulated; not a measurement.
{"formula": "Nb10Ge6S", "space_group": "P-31m", "property": "optical response and colour of a metal", "method": {"name": "r²SCAN", "program": "dft", "known_error": "In our tests on 21 metals, its reflectance near 633 nm missed the measured one by 4 percentage points in the median, but by 19 to 28 in copper, TiN and AuAl₂, and in an earlier test by 38 in VN."}, "notes": ["The spectrum is that of independent particles, without local fields or spin–orbit coupling. The free electrons' damping isn't calculated, but taken as 0.1 eV. The transitions between bands are smeared by 0.1 eV, and their lifetimes, which would smooth peaks and dips, are left out.", "A reflectance is a flat surface's at normal incidence, and the colour is that of its mirror reflection in daylight. They and ε are means over polarisations. The film is free-standing and has that mean ε, and the sunlight is AM1.5G. The sphere is far smaller than the wavelength, and a value for a range is a mean over photon energy.", "The lowest plasmon is taken as the first energy at which ε₁ rises through zero with an ε₂ under 2, or under 5 if that zero is sharp. The strongest peak of energy loss can lie far higher. Over 8 eV ε₁ often grazes zero, so the plasmon can be many eV wide, and another zero could have counted. Its energy hasn't been tested against measurement."], "values": {"unscreened_plasma_energy_of_free_electrons_eV": 2.8, "least_unscreened_plasma_energy_over_polarisations_eV": 2.72, "polarisation_of_plasmon_and_onset": "none, as they are those of the mean ε", "lowest_plasmon_eV": 20.44, "interband_onset_eV": null, "reflectance_percent": {"450 nm": 48, "550 nm": 53, "633 nm": 59, "650 nm": 59}, "permittivity_at_633_nm": {"ε1": -3.9, "ε2": 22}, "interband_ε2": {"0.5 eV": 92, "0.75 eV": 69, "1 eV": 49, "1.25 eV": 38, "1.5 eV": 34, "2 eV": 21, "3 eV": 16, "5 eV": 13}, "plasmonic_quality_−ε1/ε2_at_633_nm": 0.18, "colour_CIELAB": {"L*": 78, "a*": 3, "b*": 5, "C*": 6}, "sunlight_absorbed_by_an_opaque_piece_percent": 40, "daylight_through_a_10_nm_film_percent": 24, "width_of_hyperbolic_range_eV": 0.0, "absorption_of_a_small_sphere_in_water_um2_per_um3": {"400 to 700 nm": 14, "700 to 1350 nm": 4.1}, "mean_interband_ε2_from_800_to_2500_nm": 54}, "structure": {"cell": {"a": 7.773, "c": 5.344}, "sites": [["Nb", "2c", "1/3", "2/3", 0], ["Nb", "2d", "1/3", "2/3", 0.5], ["Nb", "6k", 0.2553, 0, 0.261], ["Ge", "6k", 0.3956, 0, 0.7483], ["S", "1a", 0, 0, 0]], "relaxed_in": "r²SCAN", "starting_structure": "a guess, made by putting other elements into another crystal's structure, and relaxing or resizing it with learned potentials"}, "ground_state": {"method": "r²SCAN", "program": "dft", "energy_above_hull_meV_per_atom": 2, "magnetic_order": "none"}, "notes_on_the_results": {"notes": ["The free electrons' plasma energy is 2.80 eV (2.7 across c and 3.0 along c). The mean ε₁ first rises through zero at 2.37 eV, but with an ε₂ of 17 that is too damped to count as a plasmon. The lowest zero that is sharp, or has little loss, is the plasmon at 20.44 eV.", "The mean ε₂ of the transitions between bands is already over 1 at 0.3 eV, the lowest energy that is looked at, so no onset is given. A clear window, in which it stays under 1 just above the plasmon, is looked for only where the plasmon lies under 5 eV.", "The absorption of a small sphere of it in water has no strong, clear peak between 0.5 and 5 eV, but rises to 38 μm² per μm³ by 5 eV. The sphere's plasmon needs ε₁ near −3.5 and a small ε₂.", "From 4.85 eV to 5.50 eV, ε₁ is negative for one polarisation and positive for another, and that is the widest of several such stretches. But to count as hyperbolic it has to be larger in size than ε₂ in both, and no such range is 0.05 eV wide. Within that stretch it comes nearest at 5.27 eV, where ε is 1.1 + 12i across c and −1.1 + 12i along c."]}, "run_times": {"this_property": ["r²SCAN single point with independent-particle optics (17 atoms, 288 k-points, 246 bands, k·p interpolation between the k-points): 5.6 min on 4 vCPUs (Intel Xeon)."]}}